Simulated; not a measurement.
{"formula": "CuAg2Zn", "space_group": "P4mm", "property": "electric field gradients and quadrupole couplings", "method": {"name": "r²SCAN", "program": "our DFT code", "known_error": "In our tests on 74 crystals, 83 quadrupole couplings of various elements lay typically 10% from the measured ones, and within 25% four times in five, though small ones can be far off."}, "notes": ["The gradients are for atoms at rest. Vzz is the tensor's principal value of largest size. A coupling is the size of eQVzz/h, for the isotope's tabulated quadrupole moment Q (Stone, IAEA, INDC(NDS)-0833, 2021). A site's number counts its element's sites in the structure's order."], "caution": "Some of these results are doubtful; see the notes after them.", "structure": {"cell": {"a": 2.912, "c": 7.027}, "sites": [["Cu", "1a", 0, 0, 0], ["Ag", "1a", 0, 0, 0.4601], ["Ag", "1b", 0.5, 0.5, 0.7525], ["Zn", "1b", 0.5, 0.5, 0.2027]], "relaxed_in": "r²SCAN", "starting_structure": "a calculated one from the Alexandria database"}, "values": {"sites": {"Cu": {"Vzz_1e21_V_per_m2": 0.61, "asymmetry": 0.0, "Vzz_axis": "along c", "isotope": "63Cu", "quadrupole_coupling_size_MHz": 3.23, "highest_NQR_line_MHz": 1.62}, "Ag1": {"Vzz_1e21_V_per_m2": 0.32, "asymmetry": 0.0}, "Ag2": {"Vzz_1e21_V_per_m2": null}, "Zn": {"Vzz_1e21_V_per_m2": 0.25, "asymmetry": 0.0, "isotope": "67Zn", "quadrupole_coupling_size_MHz": 0.728, "highest_NQR_line_MHz": 0.218}}}, "ground_state": {"method": "r²SCAN", "program": "our DFT code", "energy_above_hull_meV_per_atom": 53, "magnetic_order": "none"}, "repeats": [{"of": "a calculation of field gradients", "report": ["Where the record gives no value, any figure that this repeat has for it isn't a value either.", "Electric field gradients at Cu, by VASP in r²SCAN, for the crystal at rest. Vzz is the tensor's principal value of largest size, in 10²¹ V/m², and η its asymmetry. C_Q is the size of eQVzz/h, for ⁶³Cu, which has spin 3/2 and Q = −220 mb. Every atom is held where it was in our DFT code's calculation of the field gradients.", "Cu: Vzz = +0.60 along c and η = 0, so ⁶³Cu has C_Q = 3.17 MHz and its NQR line at 1.58 MHz.", "Vzz at other sites: Ag1 +0.31, Ag2 −0.21, Zn +0.25. Vzz at Ag is unsure, since it changes much with the k-points.", "In our tests in r²SCAN, gradients of under 10²¹ V/m² differed between the two codes by 0.09 × 10²¹ or more at one site in ten.", "The number of sites follows from the structure, which the repeat holds, so it isn't checked."]}], "notes_on_the_results": {"notes": ["In 10²¹ V/m², Vzz comes out as −0.2 (asymmetry 0.00) at Ag2. That isn't given as a value, since it changes much with the k-points.", "By Löwdin's projections, Cu's d orbitals hold 9.83 electrons, and dxy + dx²−y² − (dxz + dyz)/2 − dz² is 0.00, with z along the axis of Vzz. These counts move charge from anions to cations, so they compare only between sites with like neighbours, and to about 0.03 electron. A positive imbalance makes Vzz more positive, but uneven p orbitals, which aren't counted, often outweigh it.", "At Ag1 and Zn, a coarser mesh of k-points may change the gradient by up to a quarter, or by 0.04 × 10²¹ V/m² where it is small."]}, "run_times": {"this_property": ["Our DFT code, r²SCAN single point with electric field gradients (4 atoms, 16,038 k-points): 32 s on 16 vCPUs (AMD EPYC).", "Our DFT code, r²SCAN single point with electric field gradients (4 atoms, 6,272 k-points): 52 s on 4 vCPUs (AMD EPYC).", "Our DFT code, r²SCAN single point (4 atoms, 3,468 k-points): 43 s on 4 vCPUs (AMD EPYC).", "Together these used 15 vCPU-minutes."]}}